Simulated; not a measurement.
{"property": "capture of carriers at a defect's level", "host": "wurtzite AlN", "formula": "AlN", "space_group": "P6_3mc", "defect": "Ca on a site of Al next to Zr on a site of Al", "symbol": "Ca_Al–Zr_Al", "level": "(+1/0)", "method": "Every value is calculated by DFT, and not measured, in our plane-wave PAW DFT code. Each is under its method's name: the screened hybrid HSE06; DD-r²SCAN, which is r²SCAN with a share of 1/ε∞ = 0.236 of unscreened exact exchange; the middle-range hybrid HISS; or plain r²SCAN, whose gap is too narrow. The cell has 160 sites, on r²SCAN's lattice, with one mean-value k-point and smooth cutoffs centred on 480 eV (HSE06 and HISS) and 510 eV (DD-r²SCAN and r²SCAN). Each charge's start came from a search of many sites, shapes and spins in r²SCAN and HSE06, on an earlier build. HSE06 relaxed those starts. To find two states that a downhill path joins, one charge's structure is then given the other charge and relaxed. Each method relaxed both states at those spins, and followed each along the line through the minima, with closed shells kept unpolarised. Lower electronic states were searched for at both minima's structures, and not at the other points. The points take a looser SCF tolerance than the default, which moved a test's energy by under 0.2 meV. Where the carrier leaves its orbital on the defect, the difference of the two curves is extended as a straight line. Levels have Kumagai and Oba's correction (Phys. Rev. B 89, 195205), and count from that method's own band edges. The ions beyond the cell are added, as a second vibration that a point charge displaces, to the relaxation energies, Huang–Rhys factors, light, barriers and cross-sections. Cross-sections follow Alkauskas, Yan and Van de Walle (Phys. Rev. B 90, 075202), on each method's anharmonic curves. All take HSE06's electron–phonon coupling with the bands within 26 meV of the edge, uncorrected for the cell's charge, and a point charge's Sommerfeld factor at HSE06's harmonic mean mass. That analysis is by our own code. There is no spin–orbit coupling, dispersion term, vibrational entropy or narrowing of the gap by vibrations.", "lab_check": {"result": "This kind missed most of the marks that were set before it was compared with measurements. Only its levels passed. The figures are HSE06's, mostly for Si, Ge and GaN, and no gate oxide or silicon nitride was checked.", "levels": "Passed in HSE06 and DD-r²SCAN, and missed in the other two. 55 of 57 were found, and missed by 0.13 eV on average (10% of the gap), and by up to 0.67. DD-r²SCAN's missed by 0.13, HISS's by 0.18 and r²SCAN's by 0.28. Differences within a host missed by 0.14 eV, which is 90% of their mean size, though those over 0.2 eV had the right sign in 93% of pairs. The only three in oxides (Ga₂O₃ and ZnO) were all about 0.4 eV too shallow (34 to 71% of their depth). HSE06's gaps of GaN and AlN are 8% too narrow, and the other hybrids' 5 to 16% too wide. Oxides' gaps may be further off.", "relaxation_energies": "Missed. 20 were too large by 0.17 eV on average (53% of the measured mean), as an offset and not a factor, and the other hybrids' were larger still. In GaN about 0.07 eV of that comes from how the measured ones are defined. Changes within a host were good to 28%, and those over 0.1 eV had the right sign in 96% of pairs. Ten phonon energies were 37% too low, largely as they leave out the ions beyond the cell.", "light": "Missed. All 16 energies were too low, by 0.45 eV on average (17%; DD-r²SCAN's missed by 12% and HISS's by 11%) and by up to 1.3 in ZnO, though changes over 0.2 eV within a host all had the right sign. Ten widths in GaN were within 11% on average, but their order was unreliable.", "cross_sections": "Missed badly. 30 of 44 got a value. The 16 that release under three times their relaxation energy were off by a median factor of 10, and by up to 10⁵. The other 14 were off by a median factor of about 6,000, and by up to 10¹⁰ or more, nearly all too low, as were all 7 at attractive centres.", "barriers": "Missed. The cross-sections' own had a value for only 11, which missed by 0.02 eV on average, or as much as their size. Of the 16 classical barriers on the curves, 8 were under 0.1 eV, and the rest were 0.12 to 2.3 eV. So a high barrier or a small cross-section here doesn't show that the real capture is slow."}, "known_error": "A random sample, of 69 levels of 25 defects, was repeated in HSE06 in a cell about twice as large, at one k-point. In gaps over 2 eV the levels moved by 0.3% of the gap on average, the relaxation energies by 1.5% of their mean and the barriers by 5% of theirs. In narrower gaps those were 1.3%, 7% and 27%, the last mostly in a few cases. Cross-sections typically moved under twofold, but at worst by over 10⁵ (in Ge). By the later, fuller set of those repeats, about one in nine distances between the minima, and one in seven Huang–Rhys factors, moved by 10% or more. Searching 26 crossings in all coordinates changed their barriers by about 20% of their mean, and lowered 5 by over 0.1 eV. In a small cell, VASP's HSE06 repeated 172 sums of the two relaxation energies to 0.3% of their mean in the wider gaps, and to 0.5% in the narrower. In one more it ended in another electronic state, and was 55% higher. A barrier that rests on an extended curve is rough. Searching 61 defects again, with three times the random moves, found a lower state at 7 of their 183 stable charges (4%).", "definitions": "Q is the mass-weighted distance along the straight line from the higher charge's minimum (x = 0) to the lower's (x = 1). A charge's relaxation energy is its energy at the other's structure above its own minimum. Its phonon energy is from the cell's curvature along Q about that minimum, and its Huang–Rhys factor counts the phonons in its relaxation. A barrier on the curves is the least classical energy at which the two states meet, with the carrier at its band's edge. Tunnelling or a crossing off the line can make a real activation energy far lower, and a repulsive centre's field adds to it. Marcus's is (released − λ)²/4λ, for the mean relaxation energy λ, where the two are within twofold. A capture is inverted if it releases more than the final charge's relaxation energy. Light's energies are vertical ones, between the level and that band's edge. They're given where they lie in the gap and both charges keep the carrier on the defect, and don't show that it glows. A width is at half height, for a Gaussian. It takes one vibration along the line for all those in the cell, and so is narrower than they would give wherever soft and stiff ones both take part. A cross-section is for direct capture by many phonons alone, into one final structure, and is the coefficient over √(3kT/m), with the density-of-states mass. It leaves out capture through excited or hydrogen-like states, other vibrations, Auger capture and light, so a real one can be far larger. The carrier is taken to be in its band, though many oxides trap holes by themselves. A host's atom between the sites, with an empty site beside it, has sometimes just swung aside by about 1 Å, with its bonds whole. A small v is a vacancy.", "notes_with_values_in_HSE06_unless_they_name_another_method": ["Some of these results are doubtful; see the notes after them."], "band_gap_eV": {"HSE06": 5.59, "DD-r²SCAN": 6.65, "HISS": 6.62, "r²SCAN": 4.91}, "level_above_valence_band_eV": {"HSE06": 0.71, "DD-r²SCAN": 1.24, "HISS": 1.14, "r²SCAN": 0.29}, "distance_between_the_minima_u½Å": {"HSE06": 1.48, "DD-r²SCAN": 1.48, "HISS": 1.48, "r²SCAN": 1.33}, "longest_move_of_an_atom_Å": {"HSE06": 0.13, "DD-r²SCAN": 0.13, "HISS": 0.14, "r²SCAN": 0.11}, "part_of_each_relaxation_energy_from_ions_beyond_the_cell_eV": 0.2, "states": [{"charge": 1, "net_spin_μB": 1, "structure_in_HSE06": "One Ca lies on a 4-fold site of Al, with 5 N at 2.15 to 2.76 Å. One Zr lies on a 4-fold site of Al, with 4 N at 1.98 to 2.07 Å. Those two atoms are 3.27 Å apart.", "relaxation_energy_eV": {"HSE06": 0.67, "DD-r²SCAN": 0.82, "HISS": 0.89, "r²SCAN": 0.46}, "phonon_energy_meV": {"HSE06": 46, "DD-r²SCAN": 49, "HISS": 51, "r²SCAN": 38}, "Huang_Rhys_factor": {"HSE06": 12.0, "DD-r²SCAN": 14.0, "HISS": 15.0, "r²SCAN": 8.6}}, {"charge": 0, "net_spin_μB": 0, "structure_in_HSE06": "One Ca lies on a 4-fold site of Al, with 5 N at 2.16 to 2.83 Å. One Zr lies on a 4-fold site of Al, with 4 N at 1.98 to 2.07 Å. Those two atoms are 3.22 Å apart.", "relaxation_energy_eV": {"HSE06": 0.83, "DD-r²SCAN": 0.89, "HISS": 0.94, "r²SCAN": 0.64}, "phonon_energy_meV": {"HSE06": 50, "DD-r²SCAN": 53, "HISS": 55, "r²SCAN": 47}, "Huang_Rhys_factor": {"HSE06": 14.0, "DD-r²SCAN": 15.0, "HISS": 15.0, "r²SCAN": 11.0}}], "electron_capture": {"reaction": "Ca_Al–Zr_Al(+1) + e⁻ → Ca_Al–Zr_Al(0)", "centre": "attractive", "energy_released_eV": {"HSE06": 4.89, "DD-r²SCAN": 5.4, "HISS": 5.47, "r²SCAN": 4.62}, "barrier_on_the_curves_eV": {"HSE06": "over 2.5", "DD-r²SCAN": "over 2.5", "HISS": "over 2.5", "r²SCAN": "over 2.5"}, "Marcus's_barrier_eV": {"HSE06": "over 2.5", "DD-r²SCAN": "over 2.5", "HISS": "over 2.5", "r²SCAN": "over 2.5"}, "emitted_light_eV": {"HSE06": 4.06, "DD-r²SCAN": 4.51, "HISS": 4.53, "r²SCAN": 3.98}, "its_width_at_0_K_eV": {"HSE06": 0.55, "DD-r²SCAN": 0.57, "HISS": 0.58, "r²SCAN": 0.5}, "absorbed_light_that_frees_the_carrier_eV": {"HSE06": 5.56, "DD-r²SCAN": 6.22, "HISS": 6.37}, "doubts_on_the_cross_section": "In HSE06 the capture releases over three times its relaxation energy, where one vibration gives far too little, and other routes usually take over. An attractive centre often captures much faster through its hydrogen-like states.", "direct_multiphonon_cross_section_at_300_K_cm²": {"HSE06": "under 1e-24", "DD-r²SCAN": "under 1e-24", "HISS": "under 1e-24", "r²SCAN": "under 1e-24"}, "in_HSE06": {"coupling_eV_per_u½Å": 0.0053, "coupling_taken_at": "Ca_Al–Zr_Al(+1)", "Sommerfeld_factor_at_300_K": 11.0}}, "hole_capture": {"reaction": "Ca_Al–Zr_Al(0) + h⁺ → Ca_Al–Zr_Al(+1)", "centre": "neutral", "energy_released_eV": {"HSE06": 0.71, "DD-r²SCAN": 1.24, "HISS": 1.14, "r²SCAN": 0.29}, "barrier_rests_on_an_extended_curve_in": "HSE06, DD-r²SCAN and HISS", "barrier_on_the_curves_eV": {"HSE06": 0.0, "DD-r²SCAN": 0.07, "HISS": 0.02, "r²SCAN": 0.02}, "Marcus's_barrier_eV": {"HSE06": 0.0, "DD-r²SCAN": 0.04, "HISS": 0.01, "r²SCAN": 0.03}, "emitted_light_eV": {"DD-r²SCAN": 0.42, "HISS": 0.25}, "absorbed_light_that_frees_the_carrier_eV": {"HSE06": 1.53, "DD-r²SCAN": 2.14, "HISS": 2.08, "r²SCAN": 0.93}, "direct_multiphonon_cross_section_at_300_K_cm²": {"HSE06": 2.1e-16, "DD-r²SCAN": 5.6e-17, "HISS": 1.3e-16, "r²SCAN": 1.3e-16}, "its_range_among_the_hybrids_in_decades": 0.6, "in_HSE06": {"coupling_eV_per_u½Å": 0.0056, "coupling_taken_at": "Ca_Al–Zr_Al(+1)", "Sommerfeld_factor_at_300_K": 1.0, "coefficient_at_300_K_cm³_per_s": 2e-09, "cross_section_cm²": {"150 K": 3.2e-16, "450 K": 1.6e-16}, "its_activation_energy_near_300_K_eV": -0.02}}, "agreement_between_methods": {"the_level_lies": {"in the gap's lower half": "HSE06, DD-r²SCAN, HISS and r²SCAN"}, "the_lower_barrier_on_the_curves_is": {"the hole's": "HSE06, DD-r²SCAN, HISS and r²SCAN"}, "the_electron's_capture_is": {"inverted": "HSE06, DD-r²SCAN, HISS and r²SCAN"}, "the_hole's_capture_is": {"inverted": "HSE06, DD-r²SCAN and HISS", "not inverted": "r²SCAN"}, "range_of_λ_among_the_hybrids_as_percent_of_its_mean": 20}, "atoms_in_HSE06": {"orbital_that_takes_the_carrier": "By Löwdin's projections at x = 0.5 and one k-point, which can make like atoms differ, it has 63% on N6 (mostly p), 6% on N9 (mostly p) and 5% on N10 (mostly p), and 3% on the half of the atoms that is furthest from the defect.", "bonds_and_near_distances_that_change_most_Å_from_+1_to_0": ["Al1–N6 1.942 → 1.836", "N6–Al2 1.903 → 1.822", "Al3–N6 1.897 → 1.818", "N8–Ca1 2.761 → 2.828", "N7–Zr1 2.981 → 3.022", "Al1–N8 1.895 → 1.933"], "columns": "atom | place at x = 0, in Å from the defect's middle | move to x = 1, in Å | moments at x = 0 and 1, in μB | Bader charges likewise", "nearest_atoms": ["Ca1 | -0.86 0.46 -1.31 | 0.08 0.04 0.05 | 0.07 0.00 | 1.44 1.43", "Zr1 | 0.86 -0.46 1.31 | 0.01 -0.01 0.02 | 0.00 0.00 | 2.34 2.33", "N1 | -0.83 0.51 0.95 | 0.02 0.00 0.06 | 0.00 0.00 | -2.13 -2.13", "N2 | 2.55 0.55 0.74 | -0.01 0.00 0.00 | 0.00 0.00 | -2.27 -2.28", "N3 | 0.84 -2.42 0.74 | 0.00 -0.01 0.00 | 0.00 0.00 | -2.28 -2.28", "N4 | 0.85 -0.45 3.38 | 0.00 -0.01 0.02 | 0.00 0.00 | -2.28 -2.29", "N5 | -0.71 2.55 -1.78 | 0.00 0.04 -0.02 | 0.02 0.00 | -2.37 -2.39", "N6 | -2.66 -0.68 -1.84 | 0.11 0.06 0.04 | 0.64 0.00 | -1.80 -2.39", "N7 | 1.05 -0.57 -1.67 | 0.03 -0.02 -0.02 | 0.01 0.00 | -2.38 -2.39", "N8 | -0.72 0.45 -4.07 | 0.01 0.01 -0.02 | 0.01 0.00 | -2.46 -2.47", "Al1 | -2.34 -0.49 -3.75 | 0.00 0.00 0.13 | 0.02 0.00 | 2.48 2.48", "Al2 | -3.95 0.49 -1.07 | 0.07 -0.07 -0.05 | 0.02 0.00 | 2.48 2.48", "Al3 | -2.31 -2.38 -1.08 | -0.02 0.09 -0.04 | 0.02 0.00 | 2.48 2.48", "N9 | -5.41 -0.46 -1.71 | -0.02 0.01 0.01 | 0.06 0.00 | -2.44 -2.48", "N10 | -3.86 -3.18 -1.70 | -0.01 -0.02 0.01 | 0.05 0.00 | -2.45 -2.48"]}, "curves_in_HSE06": {"columns": "x | Q in u½Å | the cell's energy in eV above its own minimum, of Ca_Al–Zr_Al(+1) | of Ca_Al–Zr_Al(0). Brackets mark a point that the curve leaves out, as one charge's electrons are changing their state there or before it, and a dash one that wasn't obtained.", "points": ["-2.24 | -3.31 | 2.584 | 5.754", "-1.62 | -2.40 | 1.389 | 3.917", "-1.05 | -1.55 | 0.594 | 2.480", "-0.51 | -0.75 | 0.141 | 1.386", "0.00 | 0.00 | 0.000 | 0.626", "0.25 | 0.37 | 0.034 | 0.357", "0.50 | 0.74 | 0.134 | 0.161", "0.75 | 1.11 | 0.290 | 0.041", "1.00 | 1.48 | (0.467) | 0.000", "1.47 | 2.16 | (0.747) | 0.145", "1.94 | 2.87 | – | 0.607", "2.42 | 3.57 | – | 1.406", "2.92 | 4.31 | – | 2.606"]}, "host_crystal": {"primitive_cell_Å": ["3.1071 0.0000 0.0000", "-1.5536 2.6908 0.0000", "0.0000 0.0000 4.9789"], "supercell_matrix": [[-4, 0, 0], [1, -2, 2], [2, 5, 0]], "nearest_image_Å": 12.4, "means_over_directions_in_r²SCAN": {"optical_permittivity": 4.24, "static_permittivity": 8.23, "mean_longitudinal_optical_phonon_meV": 113}, "masses_of_one_band_and_valley_in_HSE06": {"electron": {"density_of_states": 0.3, "harmonic_mean": 0.3}, "hole": {"density_of_states": 1.6, "harmonic_mean": 0.64}}}, "notes_on_the_results": {"notes_with_values_in_HSE06_unless_they_name_another_method": ["This Ca_Al–Zr_Al(0) lies 0.08 eV above the lowest that was found at that charge, and so is metastable. The level between the two charges' lowest states is at 0.63 eV from the valence band's edge.", "In HSE06 the carrier changes its orbital on the defect between the minima. The curves keep to one orbital, so barriers beyond that change are less sure."]}, "run_times": ["HSE06 relaxation and search for lower electronic states in our DFT code, 4 runs (160 atoms): 17 to 27 s each on one H100.", "HSE06 in our DFT code: both charges' relaxations, the points of both curves, and the searches for lower electronic states (160 atoms): 113 s on one H100.", "HSE06 relaxation of the perfect supercell, and band edges in the primitive cell, in our DFT code (160 atoms): 16 s on one H200.", "HSE06 electron–phonon couplings with the band edges in our DFT code (160 atoms): 78 s on one H100.", "DD-r²SCAN in our DFT code: both charges' relaxations, the points of both curves, and the searches for lower electronic states (160 atoms): 221 s on one H100.", "DD-r²SCAN relaxation of the perfect supercell, and band edges in the primitive cell, in our DFT code (160 atoms): 17 s on one H200.", "HISS in our DFT code: both charges' relaxations, the points of both curves, and the searches for lower electronic states (160 atoms): 172 s on one H100.", "HISS relaxation of the perfect supercell, and band edges in the primitive cell, in our DFT code (160 atoms): 34 s on one H200.", "r²SCAN in our DFT code: both charges' relaxations, the points of both curves, and the searches for lower electronic states (160 atoms): 393 s on 32 vCPUs (Intel Xeon 6975P-C).", "r²SCAN relaxation of the perfect supercell, and band edges in the primitive cell, in our DFT code (160 atoms): 12 s on one H200."]}